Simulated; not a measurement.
{"reaction": "La(iPr)3 → LaH(iPr)2 + propene", "what": "β-Hydride elimination from iPr in triisopropyllanthanum, in the gas", "ligands": {"iPr": "isopropyl"}, "about": "Each species is calculated as one uncharged molecule in vacuum, in its lowest form found, whatever its form in a real solid, liquid or vapour. Molecules are chosen to fill series, and some have never been made.", "series": ["β-Hydride elimination from iPr in M(iPr)3, in the gas", "β-Hydride elimination from X in LaX3, in the gas"], "method": {"program": "The DFT code, in Gaussian basis sets, with all electrons and scalar relativity (X2C).", "structures": "Shapes, conformers and spins were searched with the learned potential OrbMol-v2. The lowest few of each spin were then relaxed in PBE0-D3(BJ), which also gave the harmonic vibrations. That used x2c-TZVPPall on C and H, and the energies' basis on other atoms.", "energies": "Single points on those structures, each with a search for lower electronic states, in x2c-TZVPPall (quadruple zeta from K on) with added diffuse functions, and with no counterpoise correction. Open shells are unrestricted, and so is a singlet where that lowers it. Each species has the spin that is lowest in ωB97M-V, which is the main method. ωB97M(2) is a double hybrid.", "CCSD(T)": "On restricted Hartree–Fock orbitals, in x2c-TZVPPall, plus MP2's change on going to x2c-QZVPPall with added diffuse functions. Hf to Hg instead have cc-pwCVTZ-PP and cc-pwCVQZ-PP, with core potentials. The valence is correlated, with any shells just under it, and the rest is frozen. It isn't extrapolated to a complete basis.", "thermal_terms": "An ideal gas at 1 bar, of rigid rotors with PBE0-D3(BJ)'s unscaled harmonic vibrations. The entropy of modes under about 100 cm⁻¹ is damped by Grimme's formula. Only one conformer counts, so entropies and free energies of floppy molecules are rough. All the methods share these terms, and the spin–orbit shift.", "charges_and_bond_orders": "Intrinsic charges and spin populations come from the DFT code's own form of intrinsic atomic orbitals, and bond orders are Wiberg–Mayer indices in similar orbitals.", "spin_orbit_coupling": "Its shift is that of self-consistent two-component PBE0, in a triple-zeta basis with spin–orbit core potentials on heavy atoms. A light degenerate radical has its first-order lowering instead, and a free F, Cl or Br atom has its hydride's shift plus that lowering (an atom's from the DFT code's built-in PBE atom)."}, "check_against_measurements": "This kind of step is unchecked, as the check had no such case. On 16 measured enthalpies of reductive elimination (of H2, CH4, SiH4 or a halogen, mostly from groups 13 and 14), ωB97M-V is off by a mean of 11 kJ/mol (3.7%), and passes the marks that were set beforehand.", "check_of_the_search": "Of 139 random reactions that were searched again, with 2.5 times the effort and other random starts, 0 of 263 species and 2 of 32 saddles came out over 4 kJ/mol lower. The largest fall in a barrier was 41 kJ/mol (13%). The reaction enthalpies moved by a mean of 0.1 kJ/mol (0.04%). That leaves out 1 whose repeat hadn't ended.", "products_less_reactants": {"enthalpy_at_298_K_kJ_per_mol": {"ωB97M-V": 108.3, "PBE0-D3(BJ)": 119.6, "r²SCAN-D4": 117.4, "ωB97M(2)": 111.7, "CCSD(T)": 108.2}, "agreement": "The 5 values agree on its sign. They span 11 kJ/mol, or 10% of ωB97M-V's.", "its_parts_kJ_per_mol": {"ωB97M-V electronic energy": 123.8, "spin–orbit shift": 0.0, "PBE0-D3(BJ) zero-point energy": -15.9, "heating to 298 K": 0.5}, "PBE0-D3(BJ)_entropy_at_298_K_J_per_mol_K": 180, "ωB97M-V_Gibbs_energy_at_1_bar_kJ_per_mol": {"298 K": 55, "500 K": 16, "700 K": -22}, "D3(BJ)_dispersion's_part_of_PBE0's_value_kJ_per_mol": 18.5}, "barrier": {"path": "One step, in the reactant's spin, in which a hydrogen moves from the ligand's β carbon to the centre, through a four-membered ring. No other mechanism was searched, and one may be faster.", "search": "It's the lowest found in 32 tries with the learned potential OrbMol-v2, refined in PBE0-D3(BJ). It was followed downhill to both sides in PBE0-D3(BJ) too. ", "check_against_measurements": "This reaction counts as unchecked, as the check had too few cases like it. A check on 9 measured activation energies (of β-hydride elimination from alkyls of B, Al and Ga, and of the decay of SiH4, Si2H6 and GeH4) missed its marks, as only 5 gave a saddle in PBE0. With ωB97M-V added for such saddles, 9 of the same cases give one, and ωB97M-V is off by a mean of 10 kJ/mol (6.3%), and most on Si2H6, whose saddle lies under its products. Its changes between like molecules are 83% off, and too few are clear for a verdict.", "notes": ["In enthalpy the saddle lies below the separate products, so parting those takes more than this barrier."], "from_the_separate_reactants_to_the_saddle_without_tunnelling": {"enthalpy_at_298_K_kJ_per_mol": {"ωB97M-V": 64.4, "PBE0-D3(BJ)": 70.3, "r²SCAN-D4": 64.7, "ωB97M(2)": 65.0, "CCSD(T)": 60.9}, "agreement": "The 5 values agree on its sign. They span 9 kJ/mol, or 15% of ωB97M-V's.", "its_parts_kJ_per_mol": {"ωB97M-V electronic energy": 76.8, "spin–orbit shift": 0.0, "PBE0-D3(BJ) zero-point energy": -11.0, "heating to 298 K": -1.4}, "PBE0-D3(BJ)_entropy_at_298_K_J_per_mol_K": -2, "ωB97M-V_Gibbs_energy_at_1_bar_kJ_per_mol": {"298 K": 65, "500 K": 65, "700 K": 65}, "D3(BJ)_dispersion's_part_of_PBE0's_value_kJ_per_mol": -0.2}, "saddle_in_PBE0-D3(BJ)": {"imaginary_wavenumber_cm⁻¹": 143, "breaking": [{"bond": "C–H", "length_Å": 2.131, "order": 0.16}, {"bond": "La–C", "length_Å": 2.764, "order": 0.25}], "forming": [{"bond": "La–H", "length_Å": 2.144, "order": 0.69}], "moving_hydrogen's_intrinsic_charge_e": -0.27, "centre's_intrinsic_charge_e": 0.83, "atoms_Å": "La 0.000 0.000 0.000; C 2.462 -1.664 0.075; C 1.061 -2.213 -0.055; C 0.445 -2.551 1.276; H 2.491 -0.617 0.458; H 3.100 -2.215 0.780; H 2.979 -1.630 -0.887; H 0.991 -3.030 -0.770; H -0.400 -3.236 1.178; H 1.144 -2.975 2.010; H 0.017 -1.665 1.825; C 1.305 1.916 1.728; C 1.383 2.012 0.226; C 0.406 3.004 -0.358; H 0.436 1.303 2.090; H 2.198 1.458 2.158; H 1.139 2.873 2.241; H 2.400 2.163 -0.133; H 0.579 3.170 -1.425; H -0.648 2.668 -0.257; H 0.413 3.990 0.131; C -1.892 -0.852 -2.280; C -2.324 0.322 -1.461; C -2.964 0.230 -0.275; H -2.248 -0.776 -3.309; H -2.256 -1.791 -1.858; H -0.792 -0.960 -2.379; H -2.134 1.309 -1.878; H -3.339 1.105 0.234; H -3.292 -0.723 0.120; H -1.631 0.135 1.385"}}, "rates": {"method": "Transition-state theory for this one path, with no tunnelling or recrossing. It's capped where the step or its reverse would outrun the collisions of hard spheres 5 Å across. It's the forward rate alone, in the high-pressure limit, so a small molecule at a reactor's pressure can be far slower, and a surface far faster. The rates aren't checked against measurements, and an error of 10 kJ/mol changes one 8-fold at 300 °C. The methods share their entropies, whose error can be tenfold too, and isn't in the spread.", "200 °C": {"log10_of_the_rate_per_s": {"ωB97M-V": 5.8, "PBE0-D3(BJ)": 5.2, "r²SCAN-D4": 5.8, "ωB97M(2)": 5.8, "CCSD(T)": 6.2}, "spread_across_methods_in_powers_of_ten": 1.0, "in_ωB97M-V": {"set_by": "the saddle", "ΔH_kJ_per_mol": 64, "log10_of_the_prefactor_of_exp(−ΔH/RT)_per_s": 12.9}}, "300 °C": {"log10_of_the_rate_per_s": {"ωB97M-V": 7.2, "PBE0-D3(BJ)": 6.6, "r²SCAN-D4": 7.2, "ωB97M(2)": 7.1, "CCSD(T)": 7.5}, "spread_across_methods_in_powers_of_ten": 0.9, "in_ωB97M-V": {"set_by": "the saddle", "ΔH_kJ_per_mol": 64, "log10_of_the_prefactor_of_exp(−ΔH/RT)_per_s": 13.0}}, "400 °C": {"log10_of_the_rate_per_s": {"ωB97M-V": 8.1, "PBE0-D3(BJ)": 7.7, "r²SCAN-D4": 8.1, "ωB97M(2)": 8.1, "CCSD(T)": 8.4}, "spread_across_methods_in_powers_of_ten": 0.7, "in_ωB97M-V": {"set_by": "the saddle", "ΔH_kJ_per_mol": 64, "log10_of_the_prefactor_of_exp(−ΔH/RT)_per_s": 13.1}}}, "species": [{"species": "La(iPr)3", "name": "triisopropyllanthanum", "formula": "C9H21La", "spin": "singlet", "starts_relaxed": {"by the learned potential": 36, "by DFT, until clearly higher": 2}, "in_PBE0-D3(BJ)": {"bonds_to_the_centre": [{"ligand": "iPr", "count": 3, "distances_Å": {"La–C": 2.461}, "bond_order": 0.75, "relaxed_force_constant_N_per_m": 128, "ligand's_intrinsic_charge_e": -0.32}], "angles_degrees": {"C–La–C": [119]}, "centre's_charge_e": {"intrinsic": 0.95, "Bader": 1.77}, "dipole_moment_D": 0.44, "highest_filled_level_eV": -5.17, "orbital_gap_eV": 4.37, "zero_point_energy_kJ_per_mol": 710.9, "entropy_at_298_K_J_per_mol_K": 536, "strongest_harmonic_infrared_bands_[cm⁻¹,km/mol]": [[447, 149], [733, 106], [2676, 412], [2981, 446], [3001, 170]], "atoms_Å": "La 0.000 0.000 0.000; C 2.540 -1.717 0.244; C 1.121 -2.190 0.024; C 0.409 -2.548 1.298; H 2.587 -0.704 0.696; H 3.127 -2.349 0.926; H 3.095 -1.649 -0.695; H 1.048 -2.983 -0.719; H -0.443 -3.209 1.129; H 1.043 -3.001 2.072; H -0.018 -1.656 1.845; C 0.940 1.855 2.006; C 1.292 2.020 0.555; C 0.432 3.040 -0.157; H 0.056 1.173 2.184; H 1.754 1.416 2.586; H 0.617 2.774 2.513; H 2.358 2.188 0.411; H 0.826 3.282 -1.148; H -0.606 2.683 -0.324; H 0.312 3.988 0.388; C -2.238 -1.141 -1.773; C -2.166 0.232 -1.144; C -2.865 0.315 0.183; H -1.896 -1.130 -2.811; H -3.242 -1.590 -1.764; H -1.598 -1.884 -1.253; H -2.480 1.026 -1.820; H -3.125 1.340 0.456; H -3.772 -0.299 0.270; H -2.246 -0.068 1.048"}}, {"species": "LaH(iPr)2", "name": "hydridodiisopropyllanthanum", "formula": "C6H15La", "spin": "singlet", "starts_relaxed": {"by the learned potential": 32, "by DFT, until clearly higher": 4}, "in_PBE0-D3(BJ)": {"bonds_to_the_centre": [{"ligand": "H", "count": 1, "distances_Å": {"La–H": 2.133}, "bond_order": 0.84, "relaxed_force_constant_N_per_m": 93, "ligand's_intrinsic_charge_e": -0.36}, {"ligand": "iPr", "count": 2, "distances_Å": {"La–C": 2.43}, "bond_order": 0.77, "relaxed_force_constant_N_per_m": 141, "ligand's_intrinsic_charge_e": -0.28}], "angles_degrees": {"C–La–C": [121], "C–La–H": [114]}, "centre's_charge_e": {"intrinsic": 0.92, "Bader": 1.77}, "dipole_moment_D": 3.15, "highest_filled_level_eV": -5.27, "orbital_gap_eV": 4.13, "zero_point_energy_kJ_per_mol": 485.6, "entropy_at_298_K_J_per_mol_K": 451, "strongest_harmonic_infrared_bands_[cm⁻¹,km/mol]": [[331, 205], [524, 169], [1268, 680], [2654, 323], [3008, 225]], "atoms_Å": "La 0.000 0.000 0.000; H -2.048 0.163 0.574; C -1.111 -1.278 -2.393; C 0.329 -0.851 -2.253; C 0.661 0.512 -2.785; H -1.210 -2.364 -2.359; H -1.600 -0.928 -3.311; H -1.785 -0.899 -1.580; H 1.045 -1.609 -2.556; H 1.710 0.595 -3.075; H 0.517 1.352 -2.041; H 0.045 0.841 -3.632; C 0.356 -1.007 2.732; C 1.491 -0.628 1.814; C 2.007 0.773 1.957; H -0.656 -0.693 2.366; H 0.414 -0.559 3.733; H 0.289 -2.089 2.858; H 2.286 -1.368 1.767; H 1.465 1.538 1.323; H 1.918 1.199 2.964; H 3.048 0.862 1.641"}}, {"species": "propene", "name": "propene", "formula": "C3H6", "smiles": "C=CC", "spin": "singlet"}], "run_times": ["search over shapes, conformers and spins, with the learned potential OrbMol-v2, 3 runs (9 to 31 atoms): 18 to 262 s each on 4 vCPUs (AMD EPYC).", "PBE0-D3(BJ) relaxations and vibrations, in the DFT code (31 atoms): 424 s on 16 vCPUs (AMD EPYC).", "single points in four functionals, with PBE0's charges and bond orders, in the DFT code, 2 runs (31 atoms): 210 to 262 s each on 16 vCPUs (AMD EPYC).", "PBE0-D3(BJ) relaxations and vibrations, in the DFT code (22 atoms): 779 s on 8 vCPUs (AMD EPYC).", "single points in four functionals, with PBE0's charges and bond orders, in the DFT code (22 atoms): 243 s on 8 vCPUs (AMD EPYC).", "PBE0-D3(BJ) relaxations and vibrations, in the DFT code (9 atoms): 12 s on 4 vCPUs (AMD EPYC).", "single points in four functionals, with PBE0's charges and bond orders, in the DFT code (9 atoms): 27 s on 4 vCPUs (AMD EPYC).", "PBE0 single points without and with spin–orbit coupling, in the DFT code, 3 runs (22 to 31 atoms): 17 to 87 s each on 8 vCPUs (AMD EPYC, Intel Xeon).", "CCSD(T) in a triple-zeta basis, and MP2 in a quadruple-zeta one, in the DFT code, 2 runs (31 atoms): 60 to 62 s each on one H200.", "CCSD(T) in a triple-zeta basis, and MP2 in a quadruple-zeta one, in the DFT code (22 atoms): 599 s on 32 vCPUs (Intel Xeon).", "PBE0 single points without and with spin–orbit coupling, in the DFT code (9 atoms): 4 s on 4 vCPUs (AMD EPYC).", "CCSD(T) in a triple-zeta basis, and MP2 in a quadruple-zeta one, in the DFT code (9 atoms): 7 s on 8 vCPUs (AMD EPYC).", "search for the saddle point, with the learned potential OrbMol-v2 (31 atoms): 1,188 s on 4 vCPUs (AMD EPYC).", "PBE0-D3(BJ) saddle search and vibrations, in the DFT code (31 atoms): 973 s on 16 vCPUs (AMD EPYC)."]}